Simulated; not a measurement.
{"formula": "Sr3Rh4Cu2", "space_group": "C2/m", "property": "electric field gradients and quadrupole couplings", "method": {"name": "r²SCAN", "program": "dft", "known_error": "In our tests on 74 crystals, none a known magnet or with a U, 83 quadrupole couplings lay typically 10% from the measured ones, but small ones can be far off, and in four salts with nearly degenerate d orbitals Fe's Mössbauer splittings were mostly 1.6 to 3 times too large."}, "notes": ["The gradients are for atoms at rest. Vzz is the tensor's principal value of largest size. A coupling is the size of eQVzz/h, for the isotope's tabulated quadrupole moment Q (Stone, IAEA, INDC(NDS)-0833, 2021). A site's number counts its element's sites in the structure's order.", "The gradients are those of the magnetic state, whose order, uneven filling of the orbitals or slight distortion can give a site a gradient or an asymmetry that the structure's symmetry forbids. Where it makes a site's atoms differ, the largest is given. An NQR line leaves out the hyperfine field of that order, which would split it."], "caution": "Some of these results are doubtful; see the notes after them.", "values": {"sites": {"Sr1": {"Vzz_1e21_V_per_m2": -10.1, "asymmetry": 0.12, "isotope": "87Sr", "quadrupole_coupling_size_MHz": 74.5, "highest_NQR_line_MHz": 12.4}, "Sr2": {"Vzz_1e21_V_per_m2": -6.87, "asymmetry": 0.65, "isotope": "87Sr", "quadrupole_coupling_size_MHz": 50.6, "highest_NQR_line_MHz": 8.14}, "Rh1": {"Vzz_1e21_V_per_m2": -4.11, "asymmetry": 0.98}, "Rh2": {"Vzz_1e21_V_per_m2": 4.78, "asymmetry": 0.67}, "Cu": {"Vzz_1e21_V_per_m2": 3.87, "asymmetry": 0.66, "Vzz_axis": "at 79° to its shortest bond (to Rh)", "isotope": "63Cu", "quadrupole_coupling_size_MHz": 20.6, "highest_NQR_line_MHz": 11.0}}}, "structure": {"cell": {"a": 10.801, "b": 4.407, "c": 8.423, "beta": 104.11}, "sites": [["Sr", "2a", 0, 0, 0], ["Sr", "4i", 0.3756, 0, 0.6242], ["Rh", "4i", 0.0846, 0, 0.6309], ["Rh", "4i", 0.243, 0, 0.9182], ["Cu", "4i", 0.3291, 0, 0.2306]], "relaxed_in": "r²SCAN", "starting_structure": "a calculated one from the Alexandria database"}, "ground_state": {"method": "r²SCAN", "program": "dft", "energy_above_hull_meV_per_atom": 32, "magnetic_order": "antiferromagnetic", "kind_of_order_is_decided_in_this_method": false}, "notes_on_the_results": {"notes": ["By Löwdin's projections, Cu's d orbitals hold 9.71 electrons, and dxy + dx²−y² − (dxz + dyz)/2 − dz² is −0.07, with z along the axis of Vzz. These counts move charge from anions to cations, so they compare only between sites with like neighbours, and to about 0.03 electron. A positive imbalance makes Vzz more positive, but uneven p orbitals, which aren't counted, often outweigh it.", "At Sr1, Sr2, Rh1 and Rh2, a coarser mesh of k-points may change the gradient by up to a quarter, or by 0.04 × 10²¹ V/m² where it is small.", "Where the asymmetry is near 1, Vzz's sign and axis say little.", "The remaining notes are on the crystal's structure and ground state.", "The magnetic order is undecided, since the lowest states are too close to rank with confidence. DFT often gives a metal weak moments that the real one lacks, so this one's may not be real.", "The ground state leaves out spin–orbit coupling, which is strong on Rh, and can change or remove the moments, and with them the order and any gap."]}, "run_times": {"this_property": ["r²SCAN single point with electric field gradients, 2 runs (18 atoms, spin-polarised): 49 s (240 k-points) and 94 s (480 k-points) on 16 vCPUs (AMD EPYC).", "r²SCAN single point (18 atoms, 288 k-points, spin-polarised): 86 s on 16 vCPUs (AMD EPYC).", "Together these used 61 vCPU-minutes."]}}